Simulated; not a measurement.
{"formula": "Tl2CaP2O6", "space_group": "R-3m", "property": "orbital make-up of the electronic states", "method": {"name": "r²SCAN, with Löwdin's projections of the states", "program": "our DFT code", "known_error": "In our tests on 61 crystals, our DFT code and VASP agreed within 0.05 eV on a centre and 1 point on a share nine times in ten, but another choice of orbitals often changes a share by 10 to 60% of itself, and typically moves a centre by 0.1 eV, or by 0.3 for an early metal's d and 0.7 for a metal's p."}, "notes": ["Our DFT code projects the states on free atoms' orbitals, made orthogonal by Löwdin's method, and our own script averages over energy, so counts and shares are approximate.", "A shell's centre is the mean energy of the middle 80% of its filled states, over all its element's atoms, and its marks are the means around their 10% and 90% points. Its count includes its share of the bonds, so a formally empty shell has one too.", "What a shell has below the lowest energy that is counted, as in the 2s bands of N, O and F, is left out, so its count can be short.", "Energies are from the valence-band top, and states are counted down to −12 eV, or −17 for Tl 6s. A shell may have gaps between its marks, so its centre is a mean and needn't be a level. Weight in a distant band can pull a mark far out, and the centre too.", "The shares of the highest filled and the lowest empty state are means over any states that are degenerate with them. Those within 0.3 eV can differ, since a flatter band nearby can outweigh that state.", "The rest of the states lies in shells that aren't named, such as most elements' outer s, or in no orbital, as between the atoms. Most metals' empty p shells aren't projected on, so their neighbours' counts and shares take in part of that weight.", "The empty d shell of Ca is projected on for the shares, and not for the counts.", "The d shell of Ca is wide enough to take in part of the neighbours' states, so its weight in the filled states can be too high.", "These states are calculated without spin–orbit coupling, which would split Tl 6p.", "The remaining notes are on the crystal's structure and ground state.", "The gap in r²SCAN is typically 20 to 30% too narrow, by our tests.", "With spin–orbit coupling a gap in r²SCAN is usually too narrow, so it needn't be nearer the real one than the gap without."], "structure": {"cell": {"a": 5.879, "c": 17.119}, "sites": [["Tl", "6c", 0, 0, 0.2269], ["Ca", "3a", 0, 0, 0], ["P", "6c", 0, 0, 0.4361], ["O", "18h", 0.1445, 0.8555, 0.5892]], "relaxed_in": "r²SCAN", "starting_structure": "a calculated one from the Alexandria database"}, "values": {"filled_shells": {"Tl 6s": {"electrons_per_atom": 1.9, "centre_eV": -3.05, "lower_mark_eV": -5.5, "upper_mark_eV": -0.9}, "Tl 6p": {"electrons_per_atom": 0.5, "centre_eV": -3.22, "lower_mark_eV": -5.7, "upper_mark_eV": -1.1}, "P 3p": {"electrons_per_atom": 1.5, "centre_eV": -5.46, "lower_mark_eV": -8.9, "upper_mark_eV": -2.0}, "O 2p": {"electrons_per_atom": 5.0, "centre_eV": -3.05, "lower_mark_eV": -6.0, "upper_mark_eV": -1.0}}, "shares_within_0.3_eV_of_the_valence_band_top_percent": {"O 2p": 68, "P 3p": 8, "Tl 6s": 6, "Ca 3d": 2, "Tl 6p": 1, "the rest": 15}, "shares_within_0.3_eV_of_the_conduction_band_bottom_percent": {"Tl 6p": 78, "O 2p": 7, "P 3p": 2, "Ca 3d": 1, "Tl 6s": 1, "the rest": 12}, "shares_of_the_highest_filled_state_percent": {"O 2p": 73, "P 3p": 8, "Tl 6s": 3, "the rest": 16}, "shares_of_the_lowest_empty_state_percent": {"Tl 6p": 78, "O 2p": 5, "P 3p": 3, "Tl 6s": 1, "Ca 3d": 1, "the rest": 12}}, "ground_state": {"method": "r²SCAN", "program": "our DFT code", "energy_above_hull_meV_per_atom": 29, "magnetic_order": "none"}, "run_times": {"this_property": ["Our DFT code, r²SCAN single point with density of states, 2 runs (11 atoms, 5×5×5 k-mesh, 12×12×12 k-mesh for the density of states): 14 s each on 16 vCPUs (Intel Xeon).", "Of these, the runs added for the analysis of the shells (methods run: r²SCAN) used 3.7 vCPU-minutes.", "Of these, the runs added for the analysis of the band edges (methods run: r²SCAN) used 3.7 vCPU-minutes.", "A calculation may also rest on runs that weren't added for it."]}}